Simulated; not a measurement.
{"formula": "YBi(AsO4)2", "space_group": "I-4m2", "property": "Seebeck coefficient against doping and temperature", "of": {"carriers": "holes"}, "method": {"name": "Boltzmann equation at a constant relaxation time, on r²SCAN's bands with spin–orbit coupling", "program": "The DFT code and BoltzTraP2 26.3.1", "known_error": "In our only tests with gaps over 1 eV in r²SCAN, on three oxides and TiCoSb, whose gaps reach 2.2 eV, it fell short of all 14 measured coefficients, typically by a third."}, "notes": ["BoltzTraP2 interpolated the bands from 171 k-points that symmetry leaves distinct, and misses further points near the edges by about 1 meV.", "Each mass is that of one parabolic band with as many holes and the same conductivity or Seebeck coefficient.", "While one sign of carrier conducts, the coefficient depends on how the relaxation time changes with energy, and not on its length. The second set of values has scattering in proportion to the density of states, which in doped crystals missed measurements by more, nearly always falling short, and sometimes had the wrong sign.", "The highest power factor is sought among the dopings of 10¹⁷ to 10²¹ per cm³ that give the coefficient the carriers' own sign, and leave the Fermi level within 0.5 eV of the gap.", "Doping only moves the Fermi level in the static crystal's bands, which is crude at 10²¹ per cm³. Phonon drag and polarons are left out, and whether the crystal can be so doped or so heated isn't calculated.", "The remaining notes are on the crystal's structure and ground state.", "With spin–orbit coupling a gap in r²SCAN is usually too narrow, so it needn't be nearer the real one than the gap without."], "caution": "Some of these results are doubtful; see the notes after them.", "values": {"net_doping_per_cm3": [1e+18, 1e+19, 1e+20, 1e+21], "seebeck_coefficient_microvolt_per_K": {"300 K": [574, 377, 192, 47], "600 K": [659, 461, 266, 88], "900 K": [702, 504, 307, 120]}, "seebeck_coefficient_with_scattering_by_density_of_states_microvolt_per_K": {"300 K": [507, 312, 139, 34], "600 K": [612, 414, 224, 63], "900 K": [662, 464, 269, 88]}, "seebeck_coefficient_by_axis_microvolt_per_K": {"a": {"300 K": [576, 379, 193, 47], "600 K": [660, 462, 267, 88], "900 K": [703, 505, 308, 120]}, "c": {"300 K": [515, 317, 124, -14], "600 K": [579, 380, 183, 7], "900 K": [620, 422, 224, 47]}}, "conductivity_over_relaxation_time_1e18_per_ohm_m_s": {"300 K": [0.039, 0.39, 3.7, 31], "600 K": [0.034, 0.34, 3.4, 29], "900 K": [0.031, 0.31, 3.0, 26]}, "conductivity_over_relaxation_time_by_axis_1e18_per_ohm_m_s": {"a": {"300 K": [0.056, 0.56, 5.5, 46], "600 K": [0.051, 0.51, 5.0, 43], "900 K": [0.046, 0.46, 4.5, 39]}, "c": {"300 K": [0.0032, 0.031, 0.25, 0.46], "600 K": [0.0016, 0.016, 0.14, 0.43], "900 K": [0.00098, 0.0097, 0.088, 0.39]}}, "fermi_level_below_the_valence_band_top_eV": {"300 K": [-0.11, -0.04, 0.03, 0.18], "600 K": [-0.27, -0.15, -0.02, 0.17], "900 K": [-0.46, -0.28, -0.09, 0.15]}, "conductivity_mass_in_electron_masses": {"300 K": [0.73, 0.73, 0.75, 0.92], "600 K": [0.82, 0.82, 0.84, 0.98], "900 K": [0.91, 0.92, 0.93, 1.1]}, "seebeck_mass_in_electron_masses": {"300 K": [1.9, 1.9, 1.9, 1.6], "600 K": [1.8, 1.8, 1.8, 1.6], "900 K": [1.7, 1.7, 1.7, 1.5]}, "highest_power_factor_over_relaxation_time_1e10_W_per_m_K2_s": {"300 K": 15, "600 K": 30, "900 K": 43}, "doping_at_that_power_factor_per_cm3": {"300 K": 2e+20, "600 K": 3e+20, "900 K": 5e+20}, "seebeck_coefficient_at_that_power_factor_microvolt_per_K": {"300 K": 143, "600 K": 166, "900 K": 173}, "gap_of_these_bands_eV": 3.33}, "structure": {"cell": {"a": 7.176, "c": 6.371}, "sites": [["Y", "2a", 0, 0, 0], ["Bi", "2c", 0, 0.5, 0.25], ["As", "2b", 0, 0, 0.5], ["As", "2d", 0, 0.5, 0.75], ["O", "8i", 0.1764, 0, 0.676], ["O", "8i", 0.3171, 0, 0.0825]], "relaxed_in": "r²SCAN", "starting_structure": "a calculated one, made by putting other elements into a structure from the Materials Project or the Crystallography Open Database and relaxing it with the learned potential PET-OMat"}, "ground_state": {"method": "r²SCAN", "program": "dft", "energy_above_hull_meV_per_atom": 13, "magnetic_order": "none"}, "notes_on_the_results": {"notes": ["The bands have a gap of 3.33 eV, against a gap of 3.90 eV without spin–orbit coupling.", "Within 0.3 eV of their top, the valence bands have maxima at the zone-boundary point k = (0.5, 0.5, 0) (2 valleys). Here k is in the reciprocal axes of the conventional cell. Valleys with a barrier of under 15 meV between them count as one.", "The values without an axis are for grains of all orientations side by side. It can conduct under 5% as well along c as it does at best, so the coefficient there is of little use.", "The remaining notes are on the crystal's structure and ground state.", "Without spin–orbit coupling, a wide gap in r²SCAN of an oxide of Bi is typically within about 10% of the measured edge of absorption."]}, "run_times": {"this_property": ["r²SCAN+SOC single point with band energies, 3 runs (12 atoms, 4×4×4 k-mesh): from 14 s (bands at 36 k-points) to 27 s (bands at 97 k-points) on 16 vCPUs, summing to 61 s.", "BoltzTraP2, band interpolation and Boltzmann transport (12 atoms, 10 bands, 171 irreducible k-points): 5 s on 4 vCPUs (Intel Xeon).", "BoltzTraP2, band interpolation and search for valleys (12 atoms, 10 bands, 171 irreducible k-points): 2 s on 4 vCPUs (Intel Xeon).", "Together these used 17 vCPU-minutes."]}}